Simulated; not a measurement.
{"material": "amorphous Si₇₁B₂₀Al₉ oxynitride with 20% N", "nominal_atomic_percent": {"Al": 3.35, "B": 7.45, "N": 12.55, "O": 50.22, "Si": 26.43}, "how_its_cells_were_made": "The learned potential PET-MAD-S 1.6 cooled 6 melts of about 101 atoms (starting temperature 3800 to 4500 K) at 110 to 120 K/ps, with its pressure corrected to DFT's, to 45% of their starting temperature, and then to 300 K in a few ps. VASP, in r²SCAN+rVV10 without spin, then relaxed each glass's atoms and volume at 0 K. Springs kept the hot anions from pairing. So fast a quench leaves more disorder than a real glass has, and the composition may really crystallise or unmix.", "caution": "Some of these results are doubtful; see the notes after them.", "cell": "Number 2 of 6. One cell's values scatter about the glass's.", "atoms_in_the_cell": {"Al": 4, "B": 7, "N": 13, "O": 51, "Si": 27}, "structure": {"method": "A learned potential's quench, last relaxed in r²SCAN+rVV10 by our DFT code.", "cubic_cell_side_angstrom": 10.948, "positions_angstrom": {"Al": [[10.7, 2.72, 9.18], [10.86, 2.8, 1.21], [2.62, 2.95, 10.62], [1.1, 9.39, 1.83]], "B": [[2.09, 4.28, 1.86], [6.87, 0.44, 10.22], [10.61, 4.99, 5.95], [4.0, 7.12, 3.64], [9.52, 5.65, 3.89], [8.47, 4.08, 8.44], [2.37, 6.95, 1.96]], "N": [[3.47, 4.49, 9.95], [6.31, 4.46, 5.59], [7.73, 5.29, 8.41], [1.11, 7.55, 1.61], [3.65, 7.54, 2.25], [8.19, 5.57, 3.22], [2.04, 5.53, 2.34], [9.39, 5.04, 5.17], [10.06, 9.82, 9.47], [1.78, 3.14, 1.29], [7.48, 7.9, 9.72], [10.6, 1.69, 10.59], [10.3, 4.71, 1.52]], "O": [[8.49, 1.9, 5.26], [0.97, 10.85, 7.69], [10.68, 10.05, 3.1], [5.09, 3.72, 3.23], [10.57, 6.42, 3.5], [9.8, 6.79, 9.38], [8.11, 3.02, 7.59], [7.81, 3.55, 1.33], [5.75, 8.45, 0.76], [5.65, 0.13, 10.7], [3.53, 10.44, 5.07], [5.67, 2.1, 1.42], [0.35, 0.59, 5.24], [1.35, 6.16, 9.14], [3.56, 9.81, 0.48], [2.26, 10.13, 2.86], [8.19, 5.86, 0.29], [3.47, 4.03, 5.14], [3.89, 10.6, 8.85], [6.0, 3.68, 10.21], [9.63, 9.52, 5.4], [7.29, 6.56, 6.08], [5.21, 5.29, 8.02], [8.28, 8.89, 7.52], [1.93, 9.01, 9.28], [4.86, 9.91, 2.8], [2.04, 2.21, 6.49], [10.55, 2.18, 7.31], [2.51, 4.72, 7.34], [3.47, 7.79, 4.7], [4.61, 8.17, 9.25], [9.22, 10.66, 0.96], [10.29, 1.71, 2.46], [0.79, 10.39, 0.5], [10.7, 5.59, 7.16], [7.47, 1.62, 10.53], [0.21, 8.15, 7.65], [6.17, 1.51, 4.04], [1.26, 9.05, 5.19], [7.49, 10.53, 9.4], [9.53, 3.97, 9.24], [5.59, 6.18, 10.47], [3.35, 1.45, 10.59], [3.22, 8.73, 7.05], [3.78, 1.37, 3.15], [1.36, 3.43, 9.31], [8.27, 0.18, 3.27], [7.19, 10.52, 5.54], [4.79, 6.07, 3.95], [8.9, 0.37, 7.25], [0.76, 4.29, 5.44]], "Si": [[6.56, 5.44, 7.1], [5.18, 2.15, 2.94], [2.2, 4.82, 8.91], [7.5, 0.81, 4.52], [9.61, 0.28, 2.42], [7.68, 5.38, 4.92], [8.4, 9.25, 9.12], [6.72, 2.8, 0.41], [8.46, 9.99, 6.4], [0.04, 6.68, 8.31], [4.07, 0.07, 10.42], [5.07, 4.9, 9.65], [8.93, 1.9, 6.81], [0.84, 1.15, 6.67], [8.58, 4.96, 1.59], [2.87, 9.02, 5.51], [8.27, 6.37, 9.7], [0.54, 9.47, 8.56], [4.43, 8.93, 1.57], [10.4, 0.02, 10.78], [0.06, 10.01, 4.74], [3.42, 9.08, 8.61], [0.34, 6.04, 2.08], [5.85, 7.77, 10.25], [2.19, 3.81, 6.07], [4.9, 4.57, 4.58], [3.6, 10.74, 3.46]]}}, "density": {"method": "The volume that VASP's r²SCAN+rVV10 gave after the learned potential's quench.", "known_error": "It was 4% from the measured density (root mean square) in 45 oxide glasses and dense films.", "g_per_cm3": 2.46}, "thermal_conductivity": {"method": "Calculated by the harmonic theory of Allen and Feldman, in r²SCAN+rVV10 without spin, by our plane-wave PAW DFT code. That relaxed the cell's atoms again at its volume, to 0.003 eV/Å, and found its force constants by perturbation theory, at 500 eV and Γ. They were interpolated to 4×4×4 wavevectors, with the long-ranged forces of the Born charges. A mode's diffusivity sums its couplings to the others by the heat flux, and we gave that sum's delta function a Gaussian's standard deviation of 1.6 meV, which is four spacings of the lower half of the modes. The modes have Bose–Einstein statistics, and the structure is frozen at every temperature. Anharmonicity, the long free paths of sound waves, any electrons' heat and a film's interfaces are left out.", "known_error": "It usually reads low, and it failed its check on films. For about 55 bulk oxide glasses at room temperature, it gave a median 0.8 of the measured value, and 0.65 to 1.1 for eight in ten. About a quarter of those were measured as diffusivities, which we multiplied by our own heat capacities. For 19 oxide and nitride films the median was 0.8 too, but that range was 0.5 to 1.6, and it predicted the changes between one laboratory's films no better than assuming none. In–Zn and In–Ga–Zn oxides read 0.45 to 0.75, and no oxide of Hf or Zr could be checked. Other temperatures are nearly unchecked, and the cold values can be much lower still, as Si₃N₄'s was at 100 K.", "at_300_k_w_per_m_k": 0.952, "along_x_y_and_z_at_300_k_w_per_m_k": [0.935, 0.897, 1.02], "by_temperature_w_per_m_k": {"100 K": 0.429, "150 K": 0.625, "200 K": 0.767, "250 K": 0.872, "300 K": 0.952, "400 K": 1.06, "500 K": 1.13, "600 K": 1.17}}, "dielectric_response": {"method": "Perturbation theory in r²SCAN+rVV10 by our DFT code, on a shifted 2×2×2 mesh, with the ions' part from the harmonic modes at Γ. One soft mode can dominate that part in a cell.", "known_error": "These weren't themselves checked against measurements. In 356 oxide cells both constants were a median 2% above those of a method in VASP, whose static constant erred by about 25% against measured oxides. That one was 1.6 to 1.8 times too high for five of nine films with much La or Zr, and only 0.4 to 0.6 of the four highest measured constants, those of Nb₂O₅, SrTa₂O₆, LaLuO₃ and a bismuth borate.", "electronic_dielectric_constant": 2.57, "static_dielectric_constant": 4.9, "mean_born_charges_e": {"Al": 2.67, "B": 2.02, "N": -1.97, "O": -1.7, "Si": 3.24}}, "notes_on_the_results": {"caution": ["In this cell, as last relaxed in r²SCAN+rVV10 by our DFT code, boron has only two neighbours within 2 Å at 1 of 7 sites. The learned potential's fast quench often leaves such atoms, which a real glass needn't have. In r²SCAN+rVV10, cells with them typically have a harmonic mode at 1,800 to 2,100 cm⁻¹, which cells without them lack."]}, "run_times": ["r²SCAN+rVV10 relaxation, perturbation theory with a field and Allen–Feldman sums in our DFT code (102 atoms): 408 s on 16 vCPUs (AMD EPYC)."]}